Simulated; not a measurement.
{"formula": "BiPt2Te2", "space_group": "P6_3/mmc", "property": "band gap", "method": {"name": "HSE06, without phonons or spin–orbit coupling, but for the values that name the coupling", "program": "dft", "known_error": "In our tests HSE06 closed several narrow gaps, of up to 0.3 eV, and an optical one of 0.75 eV. A zero can also be false where the real crystal has a lower symmetry."}, "notes": ["The calculation keeps the crystal's symmetry, so it could miss a gap that needs orbitals or charges to order, or atoms to pair."], "structure": {"cell": {"a": 4.179, "c": 15.913}, "sites": [["Bi", "2c", "1/3", "2/3", 0.25], ["Pt", "4e", 0, 0, 0.1564], ["Te", "4f", "1/3", "2/3", 0.581]], "relaxed_in": "r²SCAN+rVV10", "starting_structure": "a calculated one from the Alexandria database"}, "values": {"band_gap_eV": 0.0, "band_gap_with_spin_orbit_eV": 0.0}, "ground_state": {"method": "r²SCAN+rVV10", "program": "dft", "energy_above_hull_meV_per_atom": 53, "band_gap_eV": 0.0, "band_gap_with_spin_orbit_eV": 0.0, "magnetic_order": "none"}, "notes_on_the_results": {"notes": ["When HSE06 is made self-consistent with spin–orbit coupling, there is still no gap."]}, "run_times": {"this_property": ["HSE06 single point with band energies (10 atoms, 98 k-points, bands at 3 k-points): 37 s on 16 vCPUs (AMD EPYC).", "HSE06 single point (10 atoms, 98 k-points): 22 s on 16 vCPUs (AMD EPYC).", "r²SCAN+SOC single point with band energies (10 atoms, 192 k-points, with a search for the band edges over many further k-points): 11 s on 16 vCPUs (AMD EPYC).", "HSE06+SOC single point with band energies (10 atoms, 98 k-points, bands at 1 k-point): 2.5 min on 32 vCPUs (AMD EPYC).", "r²SCAN single point, 2 runs (10 atoms): 9 s (72 k-points) and 18 s (576 k-points) on 4 vCPUs (AMD EPYC).", "r²SCAN single point with band energies (10 atoms, 300 k-points, bands at 108 k-points): 16 s on 16 vCPUs (AMD EPYC).", "Together these used 1.7 vCPU-hours."]}}